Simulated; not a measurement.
{"formula": "MoCr2B4", "space_group": "Immm", "property": "relaxed structure and formation energy", "method": {"name": "r²SCAN", "program": "dft", "known_error": "On magnetic metals in our tests, it missed measured formation enthalpies by 0.08 eV per atom and volumes by 2% on average. Its competing phases and elements may have used any of our builds. Put on one zero, their energies agreed within 0.13 meV per atom in nine of ten, but about one magnetic run in fifty ended in another state."}, "notes": ["A learned potential took the relaxation's first steps, and DFT finished it. No distortion of lower symmetry was looked for, except any that an order of spins or orbitals brings, so the crystal may be unstable against one.", "The hull is built from a list of measured and predicted phases of these elements, in the same method. Most of those were relaxed by a learned potential and then loosely by DFT, which in a few left the potential's cell as it was.", "In our tests the cohesive energies of 22 transition metals missed by 0.4 eV per atom on average, and a compound carries its elements' errors in proportion.", "The states at the Fermi level are averaged over about 0.1 eV.", "A label such as B1 counts that element's sites, in the structure's order.", "The formation energy is relative to bcc Mo, antiferromagnetic bcc Cr and α-rhombohedral B.", "Our list of phases has no other structure of this formula, so none was compared.", "r²SCAN puts the magnetic metals Cr, Fe and Co too low in energy beside many of their compounds, so one that has been made can seem unstable, most of all where that element is among its competing phases. In our tests, the formation energies of CoSb, Co₂P, Zr₂Co, HfCo₂, FeGe, FeSi and Cr₃Si lay about 0.1 to 0.2 eV per atom above measured ones, but those of Pt's alloys with Cr or Fe (CrPt₃, FePt, FePt₃ and Fe₃Pt) lay about as far below.", "r²SCAN can give a metal moments that are too large, or that the real one lacks, and can choose the wrong order."], "structure": {"cell": {"a": 2.974, "b": 3.147, "c": 13.049}, "sites": [["Mo", "2a", 0, 0, 0], ["Cr", "4j", 0.5, 0, 0.1857], ["B", "4i", 0, 0, 0.4294], ["B", "4j", 0.5, 0, 0.3557]], "relaxed_in": "r²SCAN", "before_relaxation": {"source": "a calculated one from the Alexandria database", "space_group": "Immm", "cell": {"a": 2.998, "b": 3.041, "c": 13.191}, "sites": [["Mo", "2a", 0, 0, 0], ["Cr", "4j", 0.5, 0, 0.1858], ["B", "4i", 0, 0, 0.4295], ["B", "4j", 0.5, 0, 0.3549]]}}, "values": {"formation_energy_eV_per_atom": -0.413, "energy_above_hull_meV_per_atom": 22, "cohesive_energy_eV_per_atom": 5.75, "band_gap_eV": 0.0, "states_at_fermi_level_per_eV_per_atom": 0.33, "unenhanced_sommerfeld_coefficient_mJ_per_K2_per_mol_of_atoms": 0.78, "density_g_per_cm3": 6.61, "volume_Å3_per_atom": 8.72, "magnetic_order": "antiferromagnetic", "kind_of_order_is_decided_in_this_method": true, "net_moment_μB_per_formula_unit": 0.0, "dimensions_of_bonding": 3, "is_polar": false, "nearest_neighbours_Å": {"B–B": 1.77, "Cr–B": 2.18, "Mo–B": 2.35}, "neighbours": {"Mo": "12 B (8 at 2.35 and 4 at 2.45 Å), 4 Cr at 2.84 Å and 4 Mo (2 at 2.97 and 2 at 3.15 Å)", "Cr": "7 B (2 at 2.18, 1 at 2.22 and 4 at 2.23 Å), 6 Cr (4 at 2.74 and 2 at 2.97 Å) and 2 Mo at 2.84 Å", "B1": "3 B (2 at 1.77 and 1 at 1.84 Å), 2 Cr at 2.18 Å and 4 Mo at 2.35 Å", "B2": "2 B at 1.77 Å (114° apart), 5 Cr (1 at 2.22 and 4 at 2.23 Å) and 2 Mo at 2.45 Å"}, "lowest_mixture_of_other_formulas": [{"formula": "CrB", "space_group": "I4_1/amd", "share_of_atoms": 0.571, "formation_energy_eV_per_atom": -0.424, "structure_is_from": "the Materials Project"}, {"formula": "MoB2", "space_group": "R-3m", "share_of_atoms": 0.429, "formation_energy_eV_per_atom": -0.449, "structure_is_from": "the Materials Project"}], "energy_above_that_mixture_meV_per_atom": 22}, "notes_on_the_results": {"notes": ["The relaxed crystal is itself among the listed phases, one built by analogy."]}, "run_times": {"relaxation_and_ground_state": ["The learned potential PET-OMat, first guess at the structure, which DFT may not use (7 atoms): 10 s on 4 vCPUs (Intel Xeon).", "r²SCAN single point, 9 runs (7 atoms): from 10 s (144 k-points, spin-polarised) to 18 s (720 k-points, spin-polarised, light settings) on 4 vCPUs (AMD EPYC), summing to 2.0 min.", "r²SCAN single point, 17 runs (spin-polarised): from 8 s (7 atoms, 1,568 k-points, light settings) to 61 s (28 atoms, 392 k-points, light settings) on 16 vCPUs (AMD EPYC), summing to 3.9 min.", "r²SCAN relaxation, 5 runs (spin-polarised): from 11 s (7 atoms, 675 k-points, 7 steps) to 33 s (14 atoms, 400 k-points, 9 steps) on 16 vCPUs (AMD EPYC), summing to 92 s.", "r²SCAN single point with band energies (14 atoms, 800 k-points, bands at 477 k-points, spin-polarised): 28 s on 16 vCPUs (AMD EPYC).", "Together these used 1.7 vCPU-hours."]}}